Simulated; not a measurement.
{"material": "amorphous La₅₆Ba₄₄ oxide", "family": "optical oxide films and glasses", "design": {"base": "La", "second": "Ba", "second_percent": 44, "third": null, "third_percent": 0, "fourth": null, "fourth_percent": 0}, "nominal_atomic_percent": {"Ba": 19.3, "La": 24.56, "O": 56.14}, "method": "The learned potential PET-MAD-S 1.6 cooled 6 melts of about 98 atoms (starting temperature 4100 to 4500 K) at 90 to 270 K/ps, with its pressure corrected to DFT's, to 45% of their starting temperature, and then to 300 K in a few ps. r²SCAN+rVV10 then relaxed each glass's atoms and volume at 0 K. Springs kept the hot anions from pairing. So fast a quench leaves more disorder than a real glass has, and the composition may really crystallise or unmix. VASP then calculated the cells in r²SCAN+rVV10 at one k-point, without spin. A cell counts as relaxed if no force is over 0.15 eV/Å. A learned potential proposes how the ions follow a strain or a field, and directions in which it slides are pinned. That can leave one cell's modulus a fifth too high. The moduli are Voigt's averages, an upper bound. Neighbours are counted within 1.32 times the cation's usual distance to its three nearest anions, and their means are over the cations. The mean bond length averages each kind of bond's median. The formation energy is from the elements' crystals and molecules, whose runs had their own cutoff and k-meshes, with no correction. The electrons' responses are plain r²SCAN's. The spectrum is of independent electrons on a finer mesh, with the empty bands raised by HSE06's shift. Tauc's line is fitted where α is 30,000 to 200,000 per cm, and no gap is given where it ends well below the cells' lowest transitions. The index is at 633 nm, from ε∞ in a finite field, with that spectrum's dispersion.", "check_against_measurements": {"summary": "Against measurements on dense films and bulk glasses of oxides and oxynitrides, this method's mean error, and its root-mean-square error in a change, were: density 1% low and 5% (45 cases); Young's modulus 18% low and 21% (29 cases); index 1% high and 3% (34 cases); dielectric constant κ 3% low and 37% (76 cases); Tauc gap 13% low and 23% (31 cases, and 1 with no value). Over amorphous materials of all sorts, they were 1% high and 2% for 50 bond lengths, and 1% high and 13% for 53 coordination numbers. No formation energy or thermal conductivity was compared.", "properties": {"density": {"bar": "met", "least_change_taken_as_resolved": "12%"}, "Young's modulus": {"bar": "missed, with an error in a change of 21% (23% among films), against a bar of 11% and 64% for predicting no change", "least_change_taken_as_resolved": "26%"}, "refractive index": {"bar": "missed, with an error in a change of 4.1% among films, against a bar of 3.5% and 19% for predicting no change", "least_change_taken_as_resolved": "7%"}, "dielectric constant κ": {"bar": "missed, with an error in a change of 37% (45% among films), against a bar of 15% and 90% for predicting no change", "least_change_taken_as_resolved": "57%"}, "Tauc gap": {"bar": "missed, with an error in a change of 23%, against a bar of 9% and 39% for predicting no change", "least_change_taken_as_resolved": "26%"}, "mean bond length": {"bar": "missed, with an error in a change of 2.7% among films, against a bar of 2% and 22% for predicting no change", "least_change_taken_as_resolved": "4%"}, "mean coordination number": {"bar": "missed, with an error in a change of 13% (15% among films), against a bar of 10% and 69% for predicting no change", "least_change_taken_as_resolved": "17%"}}}, "known_limit": "In the comparison with measurements, five of nine films with much La or Zr had a calculated κ of 1.6 to 1.8 times the measured one, though two of LaLuO₃ had a third too little. So a rise in κ that comes from adding either may not be real.", "density_g_per_cm3": {"mean": 5.806, "standard_error": 0.054, "cells": 6}, "youngs_modulus_gpa": {"mean": 51.376, "standard_error": 0.734, "cells": 6}, "refractive_index": {"mean": 2.004, "standard_error": 0.006, "cells": 4}, "static_dielectric_constant": {"mean": 22.146, "standard_error": 0.731, "cells": 4}, "tauc_gap_ev": {"mean": 4.238, "standard_error": 0.022, "cells": 4}, "mean_coordination": {"mean": 5.779, "standard_error": 0.054, "cells": 6}, "mean_bond_length_angstrom": {"mean": 2.549, "standard_error": 0.007, "cells": 6}, "formation_energy_ev_per_atom": {"mean": -3.288, "standard_error": 0.004, "cells": 6}, "reuss_lower_bound_on_youngs_modulus_gpa": 45.197, "neighbours": {"Ba": {"O": {"number": 5.886, "median_distance_angstrom": 2.708}}, "La": {"O": {"number": 5.694, "median_distance_angstrom": 2.419}}, "O": {"Ba": {"number": 2.033, "median_distance_angstrom": 2.708}, "La": {"number": 2.485, "median_distance_angstrom": 2.419}}}, "spectrum": {"note": "Near and below the gap it includes the defect states that so fast a quench leaves.", "photon_energy_ev": [3.2, 3.7, 4.2, 4.7, 5.2, 5.7, 6.2, 6.7, 7.2], "epsilon_2": [0.0, 0.0, 0.046, 0.252, 0.698, 1.522, 2.663, 3.771, 4.712]}, "notes_on_the_results": {"remarks": ["2 of the 6 melts showed Bragg peaks at first, and ended amorphous only when cooled again, faster.", "HSE06's highest filled and lowest empty levels at Γ, which may be a defect's, lie 3.91, 3.86, 3.96, 4.05 eV apart in the cells. It puts the six levels on each side of the gap 1.00 eV further apart, on average, than r²SCAN does.", "Tauc's line is fitted to the cells' mean r²SCAN spectrum of independent electrons, raised by that much, where α is 30,000 to 200,000 cm⁻¹. α first reaches 10,000 cm⁻¹ at 4.40 eV and 100,000 cm⁻¹ at 5.35 eV.", "The cells' own indices are 2.018, 2.009, 2.001, 1.989, and those cells' mean density is 5.744 g/cm³."]}, "run_times": ["melt and quench on the learned potential PET-MAD-S 1.6 (with VASP's single points, to correct its pressure), 6 runs (98 atoms): 7,060 to 11,208 s each on 4 vCPUs (AMD EPYC).", "r²SCAN+rVV10 relaxation in VASP, 6 runs (98 atoms): 1,136 to 4,558 s each on 16 vCPUs (AMD EPYC, Intel Xeon).", "r²SCAN response to a field in VASP, 4 runs (98 atoms): 3,300 to 4,787 s each on 16 vCPUs (AMD EPYC, Intel Xeon).", "r²SCAN+rVV10 force constants in VASP, 4 runs (98 atoms): 1,005 to 2,918 s each on 16 vCPUs (AMD EPYC).", "r²SCAN+rVV10 elastic constants in VASP, 6 runs (98 atoms): 2,425 to 3,874 s each on 16 vCPUs (AMD EPYC, Intel Xeon).", "HSE06 levels in VASP, 4 runs (98 atoms): 441 to 757 s each on 16 vCPUs (AMD EPYC, Intel Xeon).", "r²SCAN optical spectrum in VASP, 4 runs (98 atoms): 2,216 to 3,694 s each on 16 vCPUs (AMD EPYC)."]}